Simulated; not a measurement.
{"formula": "Zr2V4Co3C3", "space_group": "C2/c", "property": "magnetic ground state among collinear orders", "method": {"name": "r²SCAN", "program": "dft", "known_error": "On metals of V to Ni other than oxides and halides in our tests, it told rightly whether a magnet has a net moment or is an antiferromagnet in 82 of 96, made strong magnets' net moments 14% too large on average, and gave moments to 13 of 22 that have no magnetic order. Its competing phases and elements may have used any of our builds. Put on one zero, their energies agreed within 0.13 meV per atom in nine of ten, but about one magnetic run in fifty ended in another state."}, "notes": ["The moments are spins alone, and a site's is that within a sphere whose radius is about 0.4 of its atom's shortest bond.", "A label such as V1 counts that element's sites, in the structure's order.", "r²SCAN puts the magnetic metals Cr, Fe and Co too low in energy beside many of their compounds, so one that has been made can seem unstable, most of all where that element is among its competing phases.", "Plain r²SCAN's moments in the antiferromagnetic metals that we tested were about right where the measured ones are large, but 1 to 2 μB too high where those are about 2 μB or less. Plain r²SCAN also gives moments, small or large, to many metals that have no magnetic order."], "caution": "Some of these results are doubtful; see the notes after them.", "values": {"magnetic_order": "antiferromagnetic", "kind_of_order_is_decided_in_this_method": false, "net_moment_μB_per_formula_unit": 0.0, "site_moments_μB": {"V1": [0.11, -0.11], "V2": [0.09, -0.09], "Co1": [1.53, -1.53], "Co2": [1.71, -1.71]}, "list_of_orders": [{"order": "the ground state's order (spins opposed in all of the Co1–Co2 pairs at 2.58 Å, all of the Co2–Co2 pairs at 6.52 Å and all of the Co1–Co1 pairs at 6.53 Å)", "energy_meV_per_magnetic_atom": -34}, {"order": "spins opposed in half of the Co1–Co2 pairs at 2.58 Å, all of the Co2–Co2 pairs at 6.52 Å and all of the Co1–Co1 pairs at 6.53 Å", "energy_meV_per_magnetic_atom": -33}, {"order": "spins opposed in 3/4 of the Co1–Co2 pairs at 2.58 Å, half of the Co2–Co2 pairs at 6.52 Å and all of the Co1–Co1 pairs at 6.53 Å", "energy_meV_per_magnetic_atom": -32}, {"order": "parallel spins", "energy_meV_per_magnetic_atom": 0}]}, "structure": {"cell": {"a": 8.986, "b": 5.132, "c": 12.899, "beta": 104.1}, "sites": [["Zr", "8f", 0.0391, 0.0819, 0.8793], ["V", "8f", 0.1116, 0.4086, 0.0848], ["V", "8f", 0.2238, 0.4197, 0.4153], ["Co", "4e", 0, 0.4191, 0.25], ["Co", "8f", 0.251, 0.338, 0.7497], ["C", "4c", 0.25, 0.25, 0], ["C", "8f", 0.0863, 0.2581, 0.5004]], "relaxed_in": "r²SCAN", "starting_structure": "a calculated one from the Open Quantum Materials Database"}, "ground_state": {"method": "r²SCAN", "program": "dft", "energy_above_hull_meV_per_atom": 28}, "notes_on_the_results": {"notes": ["By their coarse meshes of k-points, the list's energies can be several meV off.", "The magnetic order is undecided, since the lowest states are too close to rank with confidence. One of them has a net moment of 1.7 μB per formula unit, and the values are for another. Spins are opposed in all of the Co1–Co2 pairs at 2.58 Å and in all at 2.60 Å.", "This is the lowest state found from 20 collinear starts. The list's distances and energies, per Co, are from rougher runs with fewer k-points, on the structure relaxed from parallel spins. With the two compared states relaxed and with the full k-points, this state lies 44 meV per Co below parallel spins. The list leaves out further states, from −32 up.", "By our own fit to the orders' energies, the couplings compete. So a non-collinear order, which this search leaves out, is likely to be lower."]}}